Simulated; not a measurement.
{"formula": "C9H6CoN8O2", "space_group": "C2", "property": "magnetic ground state among collinear orders", "method": {"name": "r²SCAN+rVV10", "program": "dft", "known_error": "On insulators without a U in our tests, it told rightly whether a magnet has a net moment or is an antiferromagnet in 124 of 135, missed measured ordered moments by 0.4 μB on average, and gave an order to 9 of 22 that really have none. Its competing phases and elements may have used one too. Put on one zero, their energies agreed within 0.13 meV per atom in nine of ten, but about one magnetic run in fifty ended in another state."}, "notes": ["The moments are spins alone, and a site's is that within a sphere whose radius is about 0.4 of its atom's shortest bond.", "A label such as Co1 counts that element's sites, in the structure's order.", "Without a U, the gap in r²SCAN+rVV10 of a compound with moments on an open d shell can be several times too narrow."], "caution": "Some of these results are doubtful; see the notes after them.", "structure": {"cell": {"a": 15.966, "b": 9.404, "c": 7.512, "beta": 106.04}, "sites": [["Co", "2a", 0, 0.0036, 0], ["Co", "2b", 0, 0.505, 0.5], ["C", "4c", 0.0025, 0.703, 0.1537], ["C", "4c", 0.0029, 0.3048, 0.1542], ["C", "4c", 0.106, 0.973, 0.7079], ["C", "4c", 0.1114, 0.9734, 0.4048], ["C", "4c", 0.1942, 0.3623, 0.8293], ["C", "4c", 0.2079, 0.3152, 0.5337], ["C", "4c", 0.2435, 0.2454, 0.9002], ["C", "4c", 0.2411, 0.7, 0.398], ["C", "4c", 0.2382, 0.7052, 0.9034], ["O", "4c", 0.1315, 0.5119, 0.5871], ["O", "4c", 0.1792, 0.5513, 0.1555], ["N", "2a", 0, 0.2383, 0], ["N", "2a", 0, 0.7703, 0], ["N", "4c", 0.0044, 0.6573, 0.2989], ["N", "4c", 0.005, 0.3505, 0.2996], ["N", "4c", 0.087, 0.0023, 0.843], ["N", "4c", 0.0977, 0.0034, 0.2479], ["N", "4c", 0.1351, 0.931, 0.5736], ["N", "4c", 0.1764, 0.3966, 0.6485], ["N", "4c", 0.2241, 0.6624, 0.2162], ["H", "4c", 0.1696, 0.4335, 0.916], ["H", "4c", 0.1923, 0.3506, 0.3916], ["H", "4c", 0.2227, 0.1124, 0.1104], ["H", "4c", 0.1697, 0.6787, 0.8437], ["H", "4c", 0.2557, 0.7936, 0.8275], ["H", "4c", 0.21, 0.6348, 0.4803]], "relaxed_in": "r²SCAN+rVV10", "starting_structure": "a measured one from the Crystallography Open Database"}, "values": {"magnetic_order": "antiferromagnetic", "kind_of_order_is_decided_in_this_method": false, "net_moment_μB_per_formula_unit": 0.0, "site_moments_μB": {"Co1": [2.53, -2.53], "Co2": [2.54, -2.54], "O1": [0.03, -0.03]}, "list_of_orders": [{"order": "spins opposed in none of the Co1–Co2 pairs at 6.01 Å, all at 6.03 Å and half at 7.83 Å", "energy_meV_per_magnetic_atom": -0.1}, {"order": "parallel spins", "energy_meV_per_magnetic_atom": 0}, {"order": "spins opposed in none of the Co1–Co2 pairs at 6.01 Å, none at 6.03 Å and all at 7.83 Å", "energy_meV_per_magnetic_atom": 0.0}, {"order": "spins opposed in all of the Co1–Co2 pairs at 6.01 Å, none at 6.03 Å and half at 7.83 Å", "energy_meV_per_magnetic_atom": 0.2}, {"order": "the ground state's order (spins opposed in half of the Co1–Co2 pairs at 6.01 Å, half at 6.03 Å and all at 7.83 Å)", "energy_meV_per_magnetic_atom": 0.4}]}, "ground_state": {"method": "r²SCAN+rVV10", "program": "dft", "energy_above_hull_meV_per_atom": 402}, "notes_on_the_results": {"notes": ["The lowest orders lie so close that the rougher and the final runs rank them differently, so the kind of order isn't decided.", "By their coarse meshes of k-points, the list's energies can be several meV off.", "Its volume ends 5% smaller than in the measured structure from which it began. The calculation leaves out thermal and zero-point expansion.", "Spins are opposed in half of the Co1–Co2 pairs at 6.01 Å and in half at 6.03 Å. The spins form alternating (111) layers, 5.0 Å apart. With its spins parallel, the net moment is 3.00 μB per formula unit, which counts the spin outside the spheres too.", "This is the lowest state found from 17 collinear starts. The list's distances and energies, per Co, are from rougher runs with fewer k-points, on one structure close to the final one. With the two compared states relaxed and with the full k-points, this state lies 1.9 meV per Co below parallel spins. The order that is lowest in the list ends 1.8 meV per Co above this one. The list leaves out further states, from +4.7 up.", "In its magnetic order, a distortion shifts atoms by up to 0.03 Å, which is averaged out in the structure that is given."]}}